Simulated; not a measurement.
{"formula": "Ag6InGa5", "space_group": "C2/m", "property": "electric field gradients and quadrupole couplings", "method": {"name": "r²SCAN", "program": "dft", "known_error": "In our tests on 74 crystals, 83 quadrupole couplings of various elements lay typically 10% from the measured ones, and within 25% four times in five, though small ones can be far off."}, "notes": ["The gradients are for atoms at rest. Vzz is the tensor's principal value of largest size. A coupling is the size of eQVzz/h, for the isotope's tabulated quadrupole moment Q (Stone, IAEA, INDC(NDS)-0833, 2021). A site's number counts its element's sites in the structure's order.", "Spin–orbit coupling is left out, which can move the gradients at and beside In. In our tests it moved some heavy elements' by next to nothing, and Bi's in Bi₂Se₃ by over half."], "caution": "Some of these results are doubtful; see the notes after them.", "structure": {"cell": {"a": 4.955, "b": 9.519, "c": 9.134, "beta": 98.88}, "sites": [["Ag", "4i", 0.2528, 0, 0.7425], ["Ag", "8j", 0.2447, 0.3303, 0.7446], ["In", "2a", 0, 0, 0], ["Ga", "2d", 0, 0.5, 0.5], ["Ga", "4g", 0, 0.3289, 0], ["Ga", "4h", 0, 0.1658, 0.5]], "relaxed_in": "r²SCAN", "starting_structure": "a calculated one from the Alexandria database"}, "values": {"sites": {"Ag1": {"Vzz_1e21_V_per_m2": -3.09, "asymmetry": 0.37}, "Ag2": {"Vzz_1e21_V_per_m2": -2.72, "asymmetry": 0.7}, "In": {"Vzz_1e21_V_per_m2": -9.37, "asymmetry": 0.4, "isotope": "115In", "quadrupole_coupling_size_MHz": 175, "highest_NQR_line_MHz": 28.8}, "Ga1": {"Vzz_1e21_V_per_m2": -6.93, "asymmetry": 0.35, "Vzz_axis": "towards a neighbouring Ag", "isotope": "69Ga", "quadrupole_coupling_size_MHz": 28.6, "highest_NQR_line_MHz": 14.6}, "Ga2": {"Vzz_1e21_V_per_m2": -5.34, "asymmetry": 0.45, "Vzz_axis": "towards a neighbouring Ag", "isotope": "69Ga", "quadrupole_coupling_size_MHz": 22.1, "highest_NQR_line_MHz": 11.4}, "Ga3": {"Vzz_1e21_V_per_m2": -6.28, "asymmetry": 0.33, "Vzz_axis": "at 14° to its shortest bond (to Ag)", "isotope": "69Ga", "quadrupole_coupling_size_MHz": 26.0, "highest_NQR_line_MHz": 13.2}}}, "ground_state": {"method": "r²SCAN", "program": "dft", "energy_above_hull_meV_per_atom": 70, "magnetic_order": "none"}, "notes_on_the_results": {"notes": ["At Ga3, a coarser mesh of k-points changes the gradient by 6%.", "By Löwdin's projections, Ga1's p orbital along the axis of Vzz holds 0.94 electrons, and the two across it 0.66 each on average; Ga2's p orbital along the axis of Vzz holds 0.92 electrons, and the two across it 0.67 each on average; Ga3's p orbital along the axis of Vzz holds 0.94 electrons, and the two across it 0.66 each on average. These counts move charge from anions to cations, so they compare only between sites with like neighbours, and to about 0.03 electron. In our tests such counts followed large changes of a gradient, but not always those of about 10%.", "At Ag1, Ag2 and In, a coarser mesh of k-points may change the gradient by up to a quarter, or by 0.04 × 10²¹ V/m² where it is small."]}, "run_times": {"this_property": ["r²SCAN single point with electric field gradients, 2 runs (12 atoms): 18 s (500 k-points) and 32 s (960 k-points) on 16 vCPUs (AMD EPYC).", "r²SCAN single point (12 atoms, 500 k-points): 26 s on 16 vCPUs (AMD EPYC).", "Together these used 20 vCPU-minutes."]}}